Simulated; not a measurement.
{"formula": "V2MoFe", "space_group": "P4/mmm", "property": "electric field gradients and quadrupole couplings", "method": {"name": "r²SCAN", "program": "dft", "known_error": "In our tests on 74 crystals, none a known magnet or with a U, 83 quadrupole couplings lay typically 10% from the measured ones, but small ones can be far off, and in four salts with nearly degenerate d orbitals Fe's Mössbauer splittings were mostly 1.6 to 3 times too large."}, "notes": ["The gradients are for atoms at rest. Vzz is the tensor's principal value of largest size. A coupling is the size of eQVzz/h, for the isotope's tabulated quadrupole moment Q (Stone, IAEA, INDC(NDS)-0833, 2021).", "The gradients are those of the magnetic state, whose order, uneven filling of the orbitals or slight distortion can give a site a gradient or an asymmetry that the structure's symmetry forbids. Where it makes a site's atoms differ, the largest is given. An NQR line leaves out the hyperfine field of that order, which would split it.", "The remaining notes are on the crystal's structure and ground state.", "r²SCAN puts the magnetic metals Cr, Fe and Co too low in energy beside many of their compounds, so one that has been made can seem unstable, most of all where that element is among its competing phases.", "r²SCAN can give a metal moments that are too large, or that the real one lacks, and can choose the wrong order."], "caution": "Some of these results are doubtful; see the notes after them.", "structure": {"cell": {"a": 4.215, "c": 3.037}, "sites": [["V", "2e", 0, 0.5, 0.5], ["Mo", "1a", 0, 0, 0], ["Fe", "1c", 0.5, 0.5, 0]], "relaxed_in": "r²SCAN", "starting_structure": "a calculated one from the Open Quantum Materials Database"}, "values": {"sites": {"V": {"Vzz_1e21_V_per_m2": 0.96, "asymmetry": 0.55, "Vzz_axis": "at right angles to c", "isotope": "51V", "quadrupole_coupling_size_MHz": 1.2, "highest_NQR_line_MHz": 0.25}, "Mo": {"Vzz_1e21_V_per_m2": -5.8, "asymmetry": 0.0, "isotope": "95Mo", "quadrupole_coupling_size_MHz": 3.08, "highest_NQR_line_MHz": 0.925}, "Fe": {"Vzz_1e21_V_per_m2": 2.24, "asymmetry": 0.0}}}, "ground_state": {"method": "r²SCAN", "program": "dft", "energy_above_hull_meV_per_atom": 39, "magnetic_order": "ferrimagnetic"}, "notes_on_the_results": {"notes": ["By Löwdin's projections, V's d orbitals hold 3.92 electrons, and dxy + dx²−y² − (dxz + dyz)/2 − dz² is +0.10, with z along the axis of Vzz. These counts move charge from anions to cations, so they compare only between sites with like neighbours, and to about 0.03 electron. A positive imbalance makes Vzz more positive, but uneven p orbitals, which aren't counted, often outweigh it.", "At Mo and Fe, a coarser mesh of k-points may change the gradient by up to a quarter, or by 0.04 × 10²¹ V/m² where it is small.", "The remaining notes are on the crystal's structure and ground state.", "Another structure of this formula, one built by analogy with a form of V₂CrFe, in space group Fm-3m, lies 7 meV per atom below the crystal."]}, "run_times": {"this_property": ["r²SCAN single point with electric field gradients, 2 runs (4 atoms, spin-polarised): 25 s (7,056 k-points) and 57 s (18,050 k-points) on 16 vCPUs (AMD EPYC).", "r²SCAN single point (4 atoms, 3,630 k-points, spin-polarised): 80 s on 4 vCPUs (Intel Xeon).", "Together these used 27 vCPU-minutes."]}}